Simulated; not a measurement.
{"formula": "VNi2Ir", "space_group": "I-4m2", "property": "relaxed structure and formation energy", "method": {"name": "r²SCAN", "program": "dft", "known_error": "On alloys and other crystals with few anions or none in our tests, it missed measured formation enthalpies by 0.05 eV per atom and volumes by 1.5% on average. Its competing phases and elements may have used any of our builds. Put on one zero, their energies agreed within 0.13 meV per atom in nine of ten, but about one magnetic run in fifty ended in another state."}, "notes": ["A learned potential took the relaxation's first steps, and DFT finished it. No distortion of lower symmetry was looked for, except any that an order of spins or orbitals brings, so the crystal may be unstable against one.", "The values with spin–orbit coupling rest on a further run, with no atom moved. All the others leave it out.", "The hull is built from a list of measured and predicted phases of these elements, in the same method. Most of those were relaxed by a learned potential and then loosely by DFT, which in a few left the potential's cell as it was.", "In our tests the cohesive energies of 22 transition metals missed by 0.4 eV per atom on average, and a compound carries its elements' errors in proportion.", "The states at the Fermi level are averaged over about 0.1 eV.", "A label such as Ni1 counts that element's sites, in the structure's order.", "The formation energy is relative to bcc V, ferromagnetic fcc Ni and fcc Ir.", "Our list of phases has no other structure of this formula, so none was compared."], "values": {"formation_energy_eV_per_atom": -0.333, "energy_above_hull_meV_per_atom": 1, "cohesive_energy_eV_per_atom": 5.61, "band_gap_eV": 0.0, "states_at_fermi_level_per_eV_per_atom": 0.75, "unenhanced_sommerfeld_coefficient_mJ_per_K2_per_mol_of_atoms": 1.76, "density_g_per_cm3": 12.5, "volume_Å3_per_atom": 11.98, "magnetic_order": "none", "formation_energy_with_spin_orbit_eV_per_atom": -0.337, "band_gap_with_spin_orbit_eV": 0.0, "states_at_fermi_level_with_spin_orbit_per_eV_per_atom": 0.72, "dimensions_of_bonding": 3, "is_polar": false, "nearest_neighbours_Å": {"Ni–Ni": 2.56, "V–Ir": 2.56, "V–Ni": 2.56}, "neighbours": {"V": "8 Ni (4 at 2.56 and 4 at 2.58 Å) and 4 Ir at 2.56 Å [cuboctahedron]", "Ni1": "4 Ni at 2.56 Å, 4 Ir at 2.56 Å and 4 V at 2.58 Å [cuboctahedron]", "Ni2": "4 V at 2.56 Å, 4 Ni at 2.56 Å and 4 Ir at 2.58 Å [cuboctahedron]", "Ir": "4 V at 2.56 Å and 8 Ni (4 at 2.56 and 4 at 2.58 Å) [cuboctahedron]"}, "shortest_distances_of_other_pairs_Å": {"V–V": 3.65, "Ir–Ir": 3.65}, "lowest_mixture_of_other_formulas": [{"formula": "VNi3", "space_group": "I4/mmm", "share_of_atoms": 0.667, "formation_energy_eV_per_atom": -0.223, "structure_is_from": "the Materials Project"}, {"formula": "VIr3", "space_group": "P6_3/mmc", "share_of_atoms": 0.333, "formation_energy_eV_per_atom": -0.554, "structure_is_from": "the Materials Project"}], "energy_above_that_mixture_meV_per_atom": 1}, "structure": {"cell": {"a": 3.646, "c": 7.205}, "sites": [["V", "2a", 0, 0, 0], ["Ni", "2b", 0, 0, 0.5], ["Ni", "2c", 0, 0.5, 0.25], ["Ir", "2d", 0, 0.5, 0.75]], "relaxed_in": "r²SCAN", "before_relaxation": {"source": "a calculated one from the Alexandria database", "space_group": "I-4m2", "cell": {"a": 3.683, "c": 7.273}, "sites": [["V", "2a", 0, 0, 0], ["Ni", "2b", 0, 0, 0.5], ["Ni", "2c", 0, 0.5, 0.25], ["Ir", "2d", 0, 0.5, 0.75]]}}, "notes_on_the_results": {"notes": ["The VIr₃ in the mixture lies 19 meV per atom below a measured form, which is in space group Pm-3m (COD 1538096).", "No lower state came from starting with parallel or opposed spins."]}, "run_times": {"relaxation_and_ground_state": ["The learned potential PET-OMat, first guess at the structure, which DFT may not use (4 atoms): 10 s on 4 vCPUs (AMD EPYC).", "r²SCAN single point, 8 runs: from 7 s (4 atoms, 200 k-points, spin-polarised) to 35 s (8 atoms, 512 k-points, spin-polarised, light settings) on 4 vCPUs (AMD EPYC), summing to 1.9 min.", "r²SCAN single point (8 atoms, 512 k-points, spin-polarised, light settings): 15 s on 16 vCPUs (AMD EPYC).", "r²SCAN relaxation (4 atoms, 800 k-points, 5 steps): 10 s on 4 vCPUs (AMD EPYC).", "r²SCAN relaxation (4 atoms, 4,500 k-points, 4 steps): 13 s on 16 vCPUs (AMD EPYC).", "r²SCAN single point with band energies (4 atoms, 972 k-points, bands at 392 k-points): 15 s on 4 vCPUs (AMD EPYC).", "r²SCAN single point with density of states (4 atoms, 3,456 k-points): 21 s on 4 vCPUs (AMD EPYC).", "r²SCAN+SOC single point with density of states (4 atoms, 3,456 k-points): 22 s on 16 vCPUs (AMD EPYC).", "Together these used 24 vCPU-minutes."]}}